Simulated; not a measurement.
{"formula": "CaGa4Al", "space_group": "P6/mmm", "property": "electric field gradients and quadrupole couplings", "method": {"name": "r²SCAN", "program": "dft", "known_error": "In our tests on 74 crystals, 83 quadrupole couplings of various elements lay typically 10% from the measured ones, and within 25% four times in five, though small ones can be far off."}, "caution": "Some of these results are doubtful; see the notes after them.", "structure": {"cell": {"a": 4.489, "c": 6.54}, "sites": [["Ca", "1a", 0, 0, 0], ["Ga", "4h", "1/3", "2/3", 0.2891], ["Al", "1b", 0, 0, 0.5]], "relaxed_in": "r²SCAN", "starting_structure": "a calculated one from the Alexandria database"}, "values": {"sites": null}, "ground_state": {"method": "r²SCAN", "program": "dft", "energy_above_hull_meV_per_atom": 103, "magnetic_order": "none"}, "notes_on_the_results": {"notes": ["The gradients are for atoms at rest. Vzz is the tensor's principal value of largest size, in 10²¹ V/m², and η its asymmetry. C_Q is the size of eQVzz/h, for ²⁷Al, which has spin 5/2 and Q = +146.6 mb (Stone, IAEA, INDC(NDS)-0833, 2021). None is given as a value, since a gradient at Al didn't settle.", "The gradient at Al didn't settle, since its Vzz of about −0.31 changes by 0.09 on a coarser mesh of k-points.", "Vzz at other sites: Ca −0.54, Ga +2.45.", "At another element's site that isn't called unsure, a coarser mesh of k-points may change the gradient by up to a quarter, or by 0.04 × 10²¹ V/m² where it is small."]}, "run_times": {"this_property": ["r²SCAN single point with electric field gradients, 2 runs (6 atoms): 12 s (1,960 k-points) and 14 s (4,212 k-points) on 4 vCPUs (AMD EPYC)."]}}